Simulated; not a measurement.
{"formula": "Cd2ZnTe2Se", "space_group": "Cmc2_1", "property": "band gap under pressure", "method": {"name": "r²SCAN+rVV10, from cells of slightly less and more volume with the shape and atoms relaxed, at 0 K", "program": "dft", "known_error": "In our tests of r²SCAN on nine mostly stiff crystals without moments, the gap's dE/d ln V was on average 1.0 eV from the measured one and its dE/dP 7 meV per GPa, though a soft crystal's error per GPa can be many times that."}, "notes": ["The slopes leave out spin–orbit coupling, which can change them.", "The remaining notes are on the crystal's structure and ground state.", "The gap in r²SCAN+rVV10 is typically 20 to 30% too narrow, by our tests.", "With spin–orbit coupling a gap in r²SCAN+rVV10 is usually too narrow, so it needn't be nearer the real one than the gap without."], "values": {"gap_slope_with_pressure_meV_per_GPa": 69.5, "gap_slope_with_log_volume_eV": -3.43, "least_direct_gap_slope_with_log_volume_eV": -3.43, "hydrostatic_bulk_modulus_GPa": 49.3}, "structure": {"cell": {"a": 13.283, "b": 7.594, "c": 7.158}, "sites": [["Cd", "8b", 0.1564, 0.1779, 0], ["Zn", "4a", 0, 0.3558, 0.4768], ["Te", "8b", 0.1562, 0.1794, 0.6063], ["Se", "4a", 0, 0.3562, 0.1321]], "relaxed_in": "r²SCAN+rVV10", "starting_structure": "a calculated one from the Alexandria database"}, "ground_state": {"method": "r²SCAN+rVV10", "program": "dft", "energy_above_hull_meV_per_atom": 30, "band_gap_eV": 1.32, "band_gap_with_spin_orbit_eV": 1.12, "magnetic_order": "none"}, "notes_on_the_results": {"notes": ["With 2% less and more volume (steps of 0.02 in ln V), and the shape and atoms relaxed, the pressure changes by +1.03 and −0.94 GPa, which is a bulk modulus of 49.3 GPa. Each 1% of volume changes a by 0.34%, b by 0.35% and c by 0.32%.", "The r²SCAN+rVV10 gap changes by +69 meV when squeezed and by −68 meV when stretched, so dE/d ln V is −3.43 eV and dE/dP is 69.5 meV per GPa.", "The gap stays direct, so the least direct gap has nearly the same slope."]}, "run_times": {"this_property": ["r²SCAN+rVV10 relaxation in a fixed cell, 6 runs (12 atoms, 120 k-points): from 18 s (1 step) to 41 s (4 steps) on 16 vCPUs (AMD EPYC), summing to 3.2 min.", "r²SCAN+rVV10 single point with band energies, 3 runs (12 atoms, 36 k-points, bands at 39 k-points): 14 to 16 s each on 16 vCPUs (AMD EPYC), summing to 46 s.", "Together these used 63 vCPU-minutes."]}}